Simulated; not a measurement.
{"formula": "Hf3Fe2Zn3", "space_group": "P-62m", "property": "Bader charges", "method": {"name": "r²SCAN, with Bader's analysis of the density", "program": "our DFT code", "known_error": "In our tests on over 100 crystals, our DFT code's and VASP's mean charges of an element differed by 0.01 e in the median, and by about 0.3 e at most, in perchlorates, where our DFT code's match a calculation with all the electrons."}, "notes": ["A Bader charge is not an oxidation state: in a salt it's usually smaller, and in an alloy it also counts how the atoms share the space.", "Our own script averages the atoms' charges, and gives any maximum of the density on a bond between two like atoms of a non-metal or metalloid to those atoms.", "Electrons between the atoms, as in an electride, count as an atom's unless the density has a maximum there.", "The values leave out spin–orbit coupling.", "The remaining notes are on the crystal's structure and ground state.", "r²SCAN puts the magnetic metals Cr, Fe and Co too low in energy beside many of their compounds, so one that has been made can seem unstable, most of all where that element is among its competing phases.", "r²SCAN can give a metal moments that are too large, or that the real one lacks, and can choose the wrong order."], "structure": {"cell": {"a": 6.616, "c": 3.49}, "sites": [["Hf", "3f", 0.4094, 0, 0], ["Fe", "2d", "1/3", "2/3", 0.5], ["Zn", "3g", 0.7672, 0, 0.5]], "relaxed_in": "r²SCAN", "starting_structure": "a calculated one from the Alexandria database"}, "values": {"mean_charges_e": {"Hf": 1.36, "Fe": -1.16, "Zn": -0.59}, "mean_basin_volumes_Å3": {"Hf": 15.0, "Fe": 16.8, "Zn": 17.9}}, "ground_state": {"method": "r²SCAN", "program": "our DFT code", "energy_above_hull_meV_per_atom": 142, "magnetic_order": "ferromagnetic"}, "run_times": {"this_property": ["Our DFT code, r²SCAN single point with Bader charges (8 atoms, 896 k-points, spin-polarised): 2.6 min on 4 vCPUs (AMD EPYC)."]}}